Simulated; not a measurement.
{"formula": "LiBS2O8", "space_group": "Pc", "property": "spin–orbit splittings at the band edges", "method": {"name": "r²SCAN with spin–orbit coupling", "program": "dft", "known_error": "In our tests on 11 semiconductors with no atom heavier than tellurium, r²SCAN's split-off energies were typically 5% under the measured ones (in Carrier and Wei, arXiv:cond-mat/0403409), while its gaps are usually too narrow, and its spin splittings have had only one test against measurement (Sakano et al., arXiv:1205.3005)."}, "notes": ["The bands, and so the gap, were made self-consistent with spin–orbit coupling, with no atom moved.", "Coordinates of k are in the reciprocal axes of the conventional cell.", "The remaining notes are on the crystal's structure and ground state.", "The gap in r²SCAN is typically 20 to 30% too narrow, by our tests."], "values": {"r²SCAN_gap_without_the_coupling_eV": 7.3, "r²SCAN_gap_with_the_coupling_eV": 7.3, "valence_top_at": "near k = (0.33, 0.5, −0.33)", "conduction_bottom_at": "Γ", "valence_spin_splitting_meV": 4, "conduction_spin_splitting_meV": 0, "conduction_spin_splitting_coefficient_α_eV_Å": "under 0.05"}, "structure": {"cell": {"a": 7.663, "b": 9.401, "c": 8.484, "beta": 92.72}, "sites": [["Li", "2a", 0, 0.1244, 0], ["Li", "2a", 0.4849, 0.3319, 0.8343], ["B", "2a", 0.4963, 0.1469, 0.3625], ["B", "2a", 0.9812, 0.3981, 0.4844], ["S", "2a", 0.3356, 0.3768, 0.4791], ["S", "2a", 0.4091, 0.0576, 0.0633], ["S", "2a", 0.8484, 0.1612, 0.345], ["S", "2a", 0.8825, 0.3887, 0.787], ["O", "2a", 0.1537, 0.4283, 0.4249], ["O", "2a", 0.2267, 0.0334, 0.0269], ["O", "2a", 0.337, 0.3234, 0.6378], ["O", "2a", 0.3569, 0.2535, 0.3618], ["O", "2a", 0.447, 0.0417, 0.241], ["O", "2a", 0.4553, 0.4888, 0.4472], ["O", "2a", 0.4813, 0.1877, 0.0062], ["O", "2a", 0.5162, 0.0706, 0.5121], ["O", "2a", 0.6611, 0.2197, 0.3347], ["O", "2a", 0.7122, 0.3375, 0.738], ["O", "2a", 0.8501, 0.0149, 0.3923], ["O", "2a", 0.8539, 0.4764, 0.3837], ["O", "2a", 0.9271, 0.1965, 0.2002], ["O", "2a", 0.9371, 0.2459, 0.4815], ["O", "2a", 0.9779, 0.4489, 0.647], ["O", "2a", 0.9967, 0.2917, 0.8718]], "relaxed_in": "r²SCAN", "starting_structure": "a calculated one from the Materials Project"}, "ground_state": {"method": "r²SCAN", "program": "dft", "energy_above_hull_meV_per_atom": 0, "magnetic_order": "none"}, "notes_on_the_results": {"notes": ["Without the coupling, neither edge is a threefold level that lies clear of the other bands, so no split-off energy is given.", "Spins at the valence edge: the band's two branches lie 4.4 meV apart. The edge lies 0.180 Å⁻¹ from the zone-boundary point k = (0.5, 0.5, −0.5), where time reversal makes them meet, and 19 meV higher than the band there. That is more than the splitting, so the edge has been moved by something else, and no linear coefficient describes it. Close to that point the band's branches part by 2αk, with α of 0.15 eV Å along [1 0 −1] and next to nothing across it, which doesn't count as the edge's.", "Spins at the conduction edge: the band's two branches lie within 1 meV of each other. Near Γ they have no splitting that is linear in k, or one with a coefficient under 0.05 eV Å."]}, "run_times": {"this_property": ["r²SCAN+SOC single point with band energies (48 atoms, 16 k-points, with a search for the band edges over many further k-points): 4.1 min on 16 vCPUs (AMD EPYC)."]}}